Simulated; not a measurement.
{"formula": "La2PdZn4Ga3", "space_group": "P-4m2", "property": "electric field gradients and quadrupole couplings", "method": {"name": "r²SCAN", "program": "our DFT code", "known_error": "In our tests on 74 crystals, 83 quadrupole couplings of various elements lay typically 10% from the measured ones, and within 25% four times in five, though small ones can be far off."}, "notes": ["The gradients are for atoms at rest. Vzz is the tensor's principal value of largest size. A coupling is the size of eQVzz/h, for the isotope's tabulated quadrupole moment Q (Stone, IAEA, INDC(NDS)-0833, 2021). A site's number counts its element's sites in the structure's order.", "The gradient at Pd is what is left of large parts that cancel. In our repeats of gradients over 0.3 × 10²¹ V/m² that passed our other checks, our DFT code's and VASP's sizes differed by over a quarter at 3 of 36 sites of Pd and 12 of 55 of Pt.", "At La, Pd, Zn1, Zn2 and Zn3, a coarser mesh of k-points may change the gradient by up to a quarter, or by 0.04 × 10²¹ V/m² where it is small."], "caution": "Some of these results are doubtful; see the notes after them.", "values": {"sites": {"La": {"Vzz_1e21_V_per_m2": -3.51, "asymmetry": 0.94, "isotope": "139La", "quadrupole_coupling_size_MHz": 17.5, "highest_NQR_line_MHz": 3.39}, "Pd": {"Vzz_1e21_V_per_m2": 9.92, "asymmetry": 0.0, "isotope": "105Pd", "quadrupole_coupling_size_MHz": 158, "highest_NQR_line_MHz": 47.5}, "Zn1": {"Vzz_1e21_V_per_m2": -3.55, "asymmetry": 0.0, "isotope": "67Zn", "quadrupole_coupling_size_MHz": 10.5, "highest_NQR_line_MHz": 3.14}, "Zn2": {"Vzz_1e21_V_per_m2": -2.58, "asymmetry": 0.0, "isotope": "67Zn", "quadrupole_coupling_size_MHz": 7.61, "highest_NQR_line_MHz": 2.28}, "Zn3": {"Vzz_1e21_V_per_m2": 1.41, "asymmetry": 0.01, "isotope": "67Zn", "quadrupole_coupling_size_MHz": 4.15, "highest_NQR_line_MHz": 1.25}, "Ga1": {"Vzz_1e21_V_per_m2": -4.45, "asymmetry": 0.0, "Vzz_axis": "along c", "isotope": "69Ga", "quadrupole_coupling_size_MHz": 18.4, "highest_NQR_line_MHz": 9.21}, "Ga2": {"Vzz_1e21_V_per_m2": 1.36, "asymmetry": 0.29, "Vzz_axis": "along c (towards a neighbouring Zn)", "isotope": "69Ga", "quadrupole_coupling_size_MHz": 5.63, "highest_NQR_line_MHz": 2.86}}}, "structure": {"cell": {"a": 4.364, "c": 10.221}, "sites": [["La", "2g", 0, 0.5, 0.2483], ["Pd", "1a", 0, 0, 0], ["Zn", "1c", 0.5, 0.5, 0.5], ["Zn", "1d", 0, 0, 0.5], ["Zn", "2g", 0, 0.5, 0.8751], ["Ga", "1b", 0.5, 0.5, 0], ["Ga", "2g", 0, 0.5, 0.6333]], "relaxed_in": "r²SCAN", "starting_structure": "a calculated one from the Alexandria database"}, "ground_state": {"method": "r²SCAN", "program": "our DFT code", "energy_above_hull_meV_per_atom": 34, "magnetic_order": "none"}, "notes_on_the_results": {"notes": ["By Löwdin's projections, Ga1's p orbital along the axis of Vzz holds 1.00 electrons, and the two across it 0.96 each on average; Ga2's p orbital along the axis of Vzz holds 1.02 electrons, and the two across it 1.02 each on average. These counts move charge from anions to cations, so they compare only between sites with like neighbours, and to about 0.03 electron. In our tests an imbalance of under 0.2 electron followed the gradient poorly.", "Where the asymmetry is near 1, Vzz's sign and axis say little."]}, "run_times": {"this_property": ["Our DFT code, r²SCAN single point with electric field gradients (10 atoms, 2,028 k-points): 33 s on 16 vCPUs (AMD EPYC).", "Our DFT code, r²SCAN single point with electric field gradients (10 atoms, 968 k-points): 46 s on 4 vCPUs (AMD EPYC).", "Our DFT code, r²SCAN single point (10 atoms, 432 k-points): 54 s on 4 vCPUs (AMD EPYC).", "Together these used 15 vCPU-minutes."]}}